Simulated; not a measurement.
{"material": "HfO2 with Si on 12.5% of the cation sites, with the dopants in quasi-random arrangement 2, stress-free", "series": ["HfO2 with 4 Si on cation sites, in a cell of 32 formula units, stress-free: the dopants' arrangement changes", "HfO2 with n Si on cation sites, in a cell of 32 formula units, with the dopants in quasi-random arrangement 2, stress-free: the number n changes", "HfO2 with 4 X on cation sites, in a cell of 32 formula units, with the dopants in quasi-random arrangement 2, stress-free: the element X changes"], "method": "Plane-wave PAW DFT in our DFT code, with static nuclei, in a neutral periodic cell of 32 formula units, Hf28Si4O64. Structures were searched with the learned potential PET-MAD, which also proposed the steps, and relaxed on r²SCAN+rVV10's forces at the k-point (¼, ¼, ¼). Values in r²SCAN, PBEsol and LDA are each relaxed again in that functional, on its own lattice, and HSE06's are single points on the r²SCAN+rVV10 structures. Energies, gaps and charges are taken on four k-points that include Γ, after a search for lower electronic states, which also tries spin in the main method, and in the others if the gap is narrow. A gap is between the last filled and the first empty level there, a defect's included. The smooth cutoff is centred at 570 eV, or 510 eV in HSE06. The cell's edges are free and its angles held, but for the monoclinic phase's own. The polar phase's long axis is a, its polar and spacer layers alternate along b, and its polar axis is c. Space groups are those of the pure oxides. Each phase was tested for a plateau by relaxing its atoms further, towards 0.001 eV/Å, and then its cell if they moved, and any fall of over 0.5 meV per formula unit was kept. The cations are in one fixed quasi-random arrangement. Coordinations are Hoppe's effective ones, with their weighted bond lengths. The search for the tetragonal phase leans against forms in which Hf and Zr lose their eighth bond, and of two searches for a sevenfold phase, one that keeps it whole is preferred to one that half collapses. Two cells' levels are lined up by the mean electrostatic potential at their O atoms. There is no vibrational, surface or interface energy.", "known_errors": ["The checks against measurements give mean differences, for r²SCAN+rVV10 unless another method is named. Our marks were set beforehand. A value's is in brackets, and changes between compositions or stresses have to be within 50% of their size, with 80% going the right way.", "The polar phase's lattice constants, against measured ones of HfO2 with Ce, Y or Zr and of ZrO2: 0.6% off on 16 values (mark 1%). This met our marks.", "The HSE06 gap, against a film of Hf0.5Zr0.5O2: 6% too high on 1 value (mark 10%). This met our marks.", "The tetragonal phase's energy over the monoclinic's at 0 K, against the heats of that change in hot HfO2 and ZrO2: 28% too high on 2 values (mark 30%); the change is 98% off. This missed our marks.", "Whether the dopants with which one lab found a high remanent polarisation (Y, La, Sr, Ba, Nd, Sm and Er) favour polar over monoclinic HfO2, at 6.25%, more than those with a low one (Al, Ga, In, Mg, Co and Ni): 42 of 42 pairs go the right way. This met our marks. The order within either group wasn't tested.", "Which way HfO2's phases move with more Y, Sr, Ba, Mg or Ce, against experiment: 5 of 6 go the right way. This met our marks. The wrong one is Mg's.", "Other dopants weren't checked, nor the effects of vacancies or strain.", "VASP's r²SCAN+rVV10 differs by 6% on 23 energies (of 36 meV per formula unit on average).", "In undoped crystals, on 33 energies (of 47 meV per formula unit on average), the differences from the RPA are 6% for r²SCAN+rVV10, 33% for r²SCAN, 13% for PBEsol, 35% for LDA and 50% for HSE06.", "A doped cell's stress-free phases are searched twice, the second time harder. So a lower form may remain.", "Another quasi-random arrangement of the dopants changed 84 energies between phases by 24% on average, and 28 meV per formula unit at most."], "doubts": ["Some of these results are doubtful; see the notes after them."], "energy_over_the_monoclinic_phase_meV_per_formula_unit": {"antipolar orthorhombic (Pbca)": {"r²SCAN+rVV10": 78.1, "r²SCAN": 100.8, "PBEsol": 91.5, "LDA": 68.1, "HSE06": 115.0, "methods_agree_on_the_sign": "yes"}, "tetragonal (P4₂/nmc)": {"r²SCAN+rVV10": -13.2, "r²SCAN": 1.7, "PBEsol": 9.1, "LDA": -3.6, "HSE06": 9.8, "methods_agree_on_the_sign": "no"}, "non-polar orthorhombic (Pbcn)": {"r²SCAN+rVV10": 52.3, "r²SCAN": 45.3, "PBEsol": 64.5, "HSE06": 47.8, "methods_agree_on_the_sign": "yes among these, but there is no value in LDA"}}, "lowest_of_these": {"r²SCAN+rVV10": "tetragonal", "r²SCAN": "monoclinic or tetragonal (within 2 meV)", "PBEsol": "monoclinic", "LDA": "tetragonal", "HSE06": "monoclinic"}, "phases": {"polar orthorhombic (Pca2₁)": {"search": "PET-MAD relaxed 27 starts, of which 0 kept this phase, and r²SCAN+rVV10 refined 2.", "not_found": "In r²SCAN+rVV10 it distorted past our own limits for counting it as that phase, or changed its variant. It ended 0.34 Å rms from the pure polar phase, with 6 atoms over 0.7 Å from its sites, and 42% of the way to the Pbcn phase. That end lies at +35.6 meV per formula unit from the monoclinic phase."}, "monoclinic (P2₁/c)": {"search": "PET-MAD relaxed 75 starts, of which 74 kept this phase, and r²SCAN+rVV10 refined 7.", "r²SCAN+rVV10": {"a_b_c_A": [5.309, 5.048, 5.075], "angles_deg": [90.0, 90.0, 97.4], "volume_per_cation_site_A3": 33.72, "by_element": {"Si": {"coordination": 4.7, "bond_A": 1.735, "bader_charge_e": 3.3}, "Hf": {"coordination": 6.4, "bond_A": 2.11, "bader_charge_e": 2.72}, "O": {"coordination": 2.9, "bond_A": 2.025, "bader_charge_e": -1.4}}}, "r²SCAN": {"a_b_c_A": [5.326, 5.063, 5.093], "angles_deg": [90.0, 90.0, 97.5]}, "PBEsol": {"a_b_c_A": [5.293, 5.05, 5.086], "angles_deg": [90.0, 90.0, 97.8]}, "LDA": {"a_b_c_A": [5.242, 5.007, 5.044], "angles_deg": [90.0, 90.0, 97.9]}, "gap_eV": {"r²SCAN+rVV10": 4.68, "r²SCAN": 4.67, "PBEsol": 4.02, "LDA": 3.96, "HSE06": 5.84}}, "antipolar orthorhombic (Pbca)": {"search": "PET-MAD relaxed 75 starts, of which 66 kept this phase, and r²SCAN+rVV10 refined 6.", "r²SCAN+rVV10": {"a_b_c_A": [5.139, 4.972, 5.042], "volume_per_cation_site_A3": 32.21, "by_element": {"Si": {"coordination": 4.6, "bond_A": 1.736, "bader_charge_e": 3.29}, "Hf": {"coordination": 6.7, "bond_A": 2.126, "bader_charge_e": 2.73}, "O": {"coordination": 2.9, "bond_A": 2.032, "bader_charge_e": -1.4}}}, "r²SCAN": {"a_b_c_A": [5.151, 4.987, 5.059]}, "PBEsol": {"a_b_c_A": [5.138, 4.973, 5.041]}, "LDA": {"a_b_c_A": [5.076, 4.931, 4.996]}, "gap_eV": {"r²SCAN+rVV10": 4.17, "r²SCAN": 4.18, "PBEsol": 3.63, "LDA": 3.52, "HSE06": 5.34}}, "tetragonal (P4₂/nmc)": {"search": "PET-MAD relaxed 91 starts, of which 91 kept this phase, and r²SCAN+rVV10 refined 5.", "r²SCAN+rVV10": {"a_b_c_A": [5.19, 5.034, 5.005], "volume_per_cation_site_A3": 32.69, "by_element": {"Si": {"coordination": 4.2, "bond_A": 1.685, "bader_charge_e": 3.31}, "Hf": {"coordination": 6.4, "bond_A": 2.118, "bader_charge_e": 2.74}, "O": {"coordination": 2.7, "bond_A": 2.01, "bader_charge_e": -1.4}}, "rms_shift_from_the_pure_phase_A": 0.34, "share_of_Hf_and_Zr_with_eight_bonds_of_those_that_vacancies_allow": 0.61}, "r²SCAN": {"a_b_c_A": [5.214, 5.047, 5.017]}, "PBEsol": {"a_b_c_A": [5.186, 5.035, 5.006]}, "LDA": {"a_b_c_A": [5.121, 4.994, 4.964]}, "gap_eV": {"r²SCAN+rVV10": 4.88, "r²SCAN": 4.9, "PBEsol": 4.33, "LDA": 4.3, "HSE06": 6.09}}, "non-polar orthorhombic (Pbcn)": {"search": "PET-MAD relaxed 51 starts, of which 51 kept this phase, and r²SCAN+rVV10 refined 4.", "r²SCAN+rVV10": {"a_b_c_A": [5.529, 4.868, 5.071], "volume_per_cation_site_A3": 34.12, "by_element": {"Si": {"coordination": 5.0, "bond_A": 1.767, "bader_charge_e": 3.31}, "Hf": {"coordination": 5.8, "bond_A": 2.079, "bader_charge_e": 2.73}, "O": {"coordination": 2.6, "bond_A": 2.009, "bader_charge_e": -1.4}}}, "r²SCAN": {"a_b_c_A": [5.612, 4.849, 5.107]}, "PBEsol": {"a_b_c_A": [5.53, 4.872, 5.071]}, "gap_eV": {"r²SCAN+rVV10": 4.84, "r²SCAN": 4.77, "PBEsol": 4.24, "HSE06": 6.01}}}, "r²SCAN+rVV10_structure_of_the_polar_start's_end": {"cell_A": [[10.544, 0.0, 0.0], [0.0, 9.94, 0.0], [0.0, 0.0, 10.053]], "fractional_positions": {"Si": "0.0128 0.0028 0.0286; 0.9728 0.2620 0.2951; 0.2111 0.9769 0.7439; 0.2560 0.4934 0.2786", "Hf": "0.0225 0.0199 0.5012; 0.9760 0.2436 0.7699; 0.0279 0.4777 0.0442; 0.0180 0.5201 0.5175; 0.9883 0.7443 0.2671; 0.9997 0.7574 0.7848; 0.2393 0.0066 0.2484; 0.2500 0.2088 0.9821; 0.2666 0.2471 0.5045; 0.2250 0.4949 0.7666; 0.2628 0.7348 0.0070; 0.2623 0.7509 0.5064; 0.5105 0.9945 0.0110; 0.5159 0.0098 0.4968; 0.4824 0.2498 0.2503; 0.4840 0.2481 0.7459; 0.5116 0.4991 0.9969; 0.5191 0.5102 0.5074; 0.4887 0.7380 0.2500; 0.4838 0.7467 0.7533; 0.7421 0.0116 0.2508; 0.7253 0.0092 0.7577; 0.7671 0.2511 0.0194; 0.7675 0.2477 0.5075; 0.7404 0.5110 0.2612; 0.7413 0.5176 0.7602; 0.7680 0.7509 0.0140; 0.7735 0.7555 0.5168", "O": "0.1393 0.0959 0.1057; 0.1023 0.1656 0.3705; 0.1638 0.1165 0.6347; 0.0608 0.1024 0.8923; 0.0616 0.3364 0.1831; 0.1878 0.4246 0.4122; 0.0773 0.3872 0.6631; 0.1579 0.3702 0.9144; 0.1668 0.5852 0.1716; 0.1053 0.6673 0.4099; 0.1471 0.6418 0.6540; 0.1065 0.6240 0.9170; 0.0757 0.8745 0.1390; 0.1759 0.9141 0.4116; 0.0765 0.9033 0.6635; 0.1762 0.8662 0.8724; 0.3845 0.1209 0.1131; 0.3589 0.1144 0.3658; 0.4081 0.1362 0.6028; 0.3054 0.0869 0.8388; 0.3231 0.3720 0.1928; 0.4351 0.3483 0.4265; 0.3252 0.3603 0.6668; 0.4126 0.3336 0.9247; 0.4072 0.6254 0.1080; 0.3526 0.6040 0.3574; 0.3957 0.6318 0.6128; 0.3557 0.6029 0.8698; 0.3273 0.8527 0.1655; 0.4254 0.8458 0.4180; 0.3166 0.8786 0.6631; 0.4206 0.8419 0.9230; 0.6376 0.1386 0.1233; 0.6147 0.1480 0.3731; 0.6455 0.1474 0.6280; 0.5711 0.1182 0.8689; 0.5823 0.4027 0.1718; 0.6844 0.4117 0.4325; 0.5726 0.4138 0.6804; 0.6738 0.3989 0.9230; 0.6488 0.6386 0.1289; 0.6116 0.6433 0.3782; 0.6470 0.6458 0.6302; 0.6034 0.6396 0.8774; 0.5782 0.9040 0.1812; 0.6883 0.9169 0.4305; 0.5703 0.9041 0.6677; 0.6749 0.9019 0.9287; 0.8920 0.0822 0.1058; 0.8738 0.1325 0.3599; 0.8983 0.1201 0.6213; 0.8192 0.1474 0.8600; 0.8312 0.3309 0.2015; 0.9380 0.3572 0.4257; 0.8254 0.3583 0.6716; 0.9176 0.3626 0.9305; 0.9016 0.5991 0.1414; 0.8631 0.6158 0.3901; 0.9004 0.6214 0.6419; 0.8558 0.6338 0.8830; 0.8224 0.8364 0.1918; 0.9288 0.8631 0.4240; 0.8296 0.8550 0.6870; 0.9336 0.8790 0.9408"}}, "notes_on_the_results": {"doubts": ["The cell that is listed as tetragonal is so only on average. It has distorted with the cell's own period, and only 61% of the Hf and Zr that could have eight bonds keep them. An undistorted tetragonal phase would lie higher.", "In LDA, the Pbcn phase relaxed to a structure nearer to the polar phase. It ended 0.27 Å rms from the pure polar phase, with 2 atoms over 0.7 Å from its sites, and 28% of the way to the Pbcn phase."]}, "run_times": ["one phase's search with PET-MAD, and its r²SCAN+rVV10 relaxations in our DFT code, 5 runs (96 atoms): 405 to 701 s each on 4 vCPUs (AMD EPYC).", "one phase's search with PET-MAD, and its r²SCAN+rVV10 relaxations in our DFT code, 5 runs (96 atoms): 552 to 1,176 s each on 8 vCPUs (AMD EPYC).", "tighter r²SCAN+rVV10 relaxations of the phases in our DFT code, 4 runs (96 atoms): 56 to 138 s each on 8 vCPUs (AMD EPYC, Intel Xeon).", "r²SCAN+rVV10 single points in our DFT code, with a search for lower electronic states and Bader charges (96 atoms): 605 s on 16 vCPUs (Intel Xeon 6975P-C).", "the phases, bands and saddle relaxed again in r²SCAN, in our DFT code, with steps from PET-MAD (96 atoms): 488 s on 8 vCPUs (Intel Xeon).", "tighter r²SCAN relaxations of the phases in our DFT code (96 atoms): 505 s on 8 vCPUs (Intel Xeon).", "r²SCAN single points in our DFT code, with a search for lower electronic states (96 atoms): 622 s on 16 vCPUs (Intel Xeon).", "the phases, bands and saddle relaxed again in PBEsol, in our DFT code, with steps from PET-MAD (96 atoms): 169 s on 8 vCPUs (AMD EPYC).", "tighter PBEsol relaxations of the phases in our DFT code (96 atoms): 553 s on 8 vCPUs (Intel Xeon).", "PBEsol single points in our DFT code, with a search for lower electronic states (96 atoms): 89 s on 16 vCPUs (AMD EPYC).", "the phases, bands and saddle relaxed again in LDA, in our DFT code, with steps from PET-MAD (96 atoms): 283 s on 8 vCPUs (AMD EPYC).", "tighter LDA relaxations of the phases in our DFT code (96 atoms): 359 s on 8 vCPUs (Intel Xeon).", "LDA single points in our DFT code, with a search for lower electronic states (96 atoms): 164 s on 16 vCPUs (Intel Xeon).", "HSE06 single points in our DFT code, with a search for lower electronic states (96 atoms): 36 s on one H100."]}